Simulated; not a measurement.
{"formula": "MnNpCl5", "space_group": "C2/c", "property": "refractive index and optical absorption", "method": {"name": "r²SCAN+U+rVV10 by independent particles, moved to HSE06's gap, without excitons, local fields, phonons or spin–orbit coupling", "program": "dft", "known_error": "We have no test on magnets, and in our tests on 54 other crystals with direct gaps over 1.2 eV, it missed the refractive index measured below the gap by 3% on average."}, "notes": ["Spin–orbit coupling, which is left out, splits a partly filled f shell, and may change the gap and this spectrum markedly.", "The onsets share the error of HSE06's gap. We have no test on such magnets, and in our tests on four magnetic dioxides of actinides HSE06 missed the measured gap by 0.3 eV on average.", "Coordinates of k are in the reciprocal axes of the conventional cell.", "The remaining notes are on the crystal's structure and ground state.", "A partly filled 5f shell has several states in r²SCAN, and a calculation can end in one that is up to 0.1 eV per atom above the lowest, with another gap and another ranking of the magnetic orders.", "The ground state's moments on neptunium are the spins alone, without the orbital moments that spin–orbit coupling brings. The real moments on neptunium, and their order, may be quite different, or they may vanish.", "r²SCAN puts the filled 5f levels of neptunium too high and the empty ones too low, so the real gap may be much wider than r²SCAN's, as it was by 1.5 to 2 eV in our tests of three dioxides.", "With spin–orbit coupling a gap in r²SCAN+U+rVV10 is usually too narrow, so it needn't be nearer the real one than the gap without.", "r²SCAN+U+rVV10 can choose the wrong magnetic order, or give one to a crystal that really has none."], "caution": "The crystal's structure or ground state is in some doubt; see the notes after the results.", "structure": {"cell": {"a": 10.729, "b": 8.942, "c": 10.349, "beta": 119.13}, "sites": [["Mn", "4e", 0, 0.17, 0.25], ["Np", "4c", 0.25, 0.25, 0], ["Cl", "4e", 0, 0.6853, 0.25], ["Cl", "8f", 0.118, 0.3289, 0.1598], ["Cl", "8f", 0.1604, 0.0421, 0.47]], "relaxed_in": "r²SCAN+U+rVV10 (U = 1.7 eV on Mn)", "starting_structure": "a calculated one from the Alexandria database"}, "values": {"refractive_index_at_long_wavelengths": 1.71, "electronic_permittivity": 2.92, "refractive_index_at_589_nm": 1.74, "refractive_index_at_589_nm_by_polarisation": {"along b": 1.71, "at 16° from c": 1.73, "at 45° from a": 1.76}, "birefringence_at_long_wavelengths": 0.04, "birefringence_at_589_nm": 0.051, "abbe_number": 32, "onset_of_direct_absorption_at_1_per_μm_eV": 3.73, "onset_above_band_gap_eV": 0.15, "onset_of_direct_absorption_at_10_per_μm_eV": 4.63, "direct_absorption_at_589_nm_per_μm": 0, "efficiency_of_an_ideal_solar_cell_0.5_μm_thick_by_direct_absorption_percent": 0.4}, "ground_state": {"method": "r²SCAN+U+rVV10", "program": "dft", "energy_above_hull_meV_per_atom": 151, "magnetic_order": "ferrimagnetic", "kind_of_order_is_decided_in_this_method": false}, "notes_on_the_results": {"notes": ["Every transition is moved up by 1.84 eV, which makes the least direct gap 3.63 eV, as in HSE06. The band gap in HSE06 is 3.58 eV, and without phonons nothing is absorbed between the two.", "The transition across r²SCAN+U+rVV10's least direct gap, at the zone-boundary point k = (1, 0, 0), is forbidden or nearly so: its Kane energy 2|p|²/m is under 0.01 eV. No transition at that point up to 3.0 eV higher has a mean Kane energy of 1 eV.", "Some polarisation reaches 1 per μm at 3.68 eV, and at 4.54 eV all of them do, a spread of 0.85 eV. The first polarisation lies at 52° from a and the last at 13° from c, 80° apart. In between, the strongest absorption falls back to 0.84 per μm, at 4.36 eV.", "Up to 11 eV, the mean ε₂, smoothed by 0.1 eV, has peaks of 0.31 at 4.0 eV, 1.2 at 4.9 eV and 3.2 at 8.0 eV.", "The shift exceeds the gap that it corrects, so the strength of the absorption near the edge is uncertain. Where that absorption is strong, the index is uncertain too, even at long wavelengths. In a magnet one shift for all transitions is crude, and those within an ion's own shell, which colour many such crystals, are missing. With Np, spin–orbit coupling could lower the edge by anything from almost nothing to about 1.2 eV, and no value from this spectrum is corrected for that. If p, d or f levels of Np form a band edge, spin–orbit coupling mixes them, which can brighten a weak or forbidden transition, though not one that parity forbids, and can shrink the spread between polarisations. r²SCAN+U+rVV10 misplaces the f levels of Np, so the transitions from or to them are unreliable.", "The remaining notes are on the crystal's structure and ground state.", "The magnetic order is undecided, since the lowest states are too close to rank with confidence."]}, "run_times": {"this_property": ["HSE06 single point with band energies, 2 runs (14 atoms, 18 k-points, bands at 4 k-points, spin-polarised): 7.5 to 10 min each on 16 vCPUs (Intel Xeon).", "PBEsol+U single point, 2 runs (14 atoms, 9 k-points, spin-polarised): 10 s to 2.2 min each on 4 vCPUs (Intel Xeon).", "PBEsol+U search for the lowest filling of the orbitals (14 atoms, 9 k-points, spin-polarised, light settings): 2.0 min on 4 vCPUs (Intel Xeon).", "r²SCAN+U+rVV10 single point with independent-particle optics, with its SCF unconverged (14 atoms, 96 k-points, 110 empty bands, spin-polarised): 6.6 min on 16 vCPUs (Intel Xeon).", "r²SCAN+U+rVV10 single point with independent-particle optics, 2 runs (14 atoms, 96 k-points, spin-polarised): 5.7 min (1 k-point for the optics, 61 empty bands) and 16 min (110 empty bands, k·p interpolation between the k-points) on 16 vCPUs (Intel Xeon).", "Together these used 12 vCPU-hours."]}}